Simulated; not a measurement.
{"formula": "Fe2Si", "space_group": "P-3m1", "property": "dilute substitutional solute", "of": {"solute": "Co"}, "method": {"name": "r²SCAN supercell, relaxed in a fixed cell and corrected for its strain", "program": "dft", "known_error": "In pure non-magnetic metals, plain r²SCAN missed 22 measured heats of solution by 0.13 eV on average and up to 0.5, 32 changes of volume by 0.6 Å³ and up to 3.8, with transition metals' the worst, and 18 bindings with a vacancy by 0.07 eV and up to 0.2, and all three heats at saturation were 0.3 to 0.7 eV too high; no compound was checked; no magnet was checked in this functional."}, "notes": ["Those differ slightly, which adds to the error of any difference between the runs, and can by itself fail a check.", "One atom of Co took the place of one of Fe or Si in an antiferromagnetic supercell of 84 atoms that repeats every 10.3 Å, and the atoms were relaxed in the fixed cell. Each of four unlike sites was calculated.", "An element's sites are numbered in the order in which the structure lists them.", "The remaining notes are on the crystal's structure and ground state.", "r²SCAN puts the magnetic metals Cr, Fe and Co too low in energy beside many of their compounds, so one that has been made can seem unstable, most of all where that element is among its competing phases.", "r²SCAN can give a metal moments that are too large, or that the real one lacks, and can choose the wrong order."], "values": {"replaces": "Fe", "site": ["Fe", "2d", "1/3", "2/3", 0.1789], "heat_of_solution_from_its_element_eV": -0.55, "chemical_potential_of_the_replaced_atom_for_that_heat_from_its_element_eV": -0.16, "heat_of_solution_at_saturation_eV": 0.1, "change_of_volume_Å3_per_solute_atom": 0.4, "solute_moment_μB": 0.9}, "structure": {"cell": {"a": 3.898, "c": 4.813}, "sites": [["Fe", "1a", 0, 0, 0], ["Fe", "1b", 0, 0, 0.5], ["Fe", "2d", "1/3", "2/3", 0.1789], ["Si", "2d", "1/3", "2/3", 0.6797]], "relaxed_in": "r²SCAN", "starting_structure": "a calculated one from the Materials Project"}, "ground_state": {"method": "r²SCAN", "program": "dft", "energy_above_hull_meV_per_atom": 28, "magnetic_order": "antiferromagnetic"}, "notes_on_the_results": {"notes": ["Its heat of solution on Fe3 is −0.55 eV, counted from ferromagnetic fcc Co (space group Fm-3m, lower in r²SCAN than its usual form), so dissolving it gives off heat. By these energies the host lies above a mixture of other phases, and so can't grow in equilibrium. The conditions that those would set stand in for its growth, with a chemical potential, counted from the element at 0 K, of −0.16 eV for Fe. The heat would be −0.55 eV on Fe2, 0.42 eV on Fe1 and 1.05 eV on Si. At saturation the heat on Fe3 is 0.10 eV, with chemical potentials, counted from the elements at 0 K, of −0.66 eV for Co and −0.16 eV for Fe, in equilibrium with solid FeSi from the Materials Project and solid Fe₃CoSi₄ from OQMD. That heat depends on how stable solid Fe₃CoSi₄ really is, for which only a predicted structure was used. The higher the heat at saturation, the less dissolves. The host lies 28 meV per atom above its competing phases of other formulas, and is taken as level with them for the chemical potentials, which is a convention: setting them by the host and some of those phases could move a heat by many times that much. r²SCAN puts the magnetic metal Co too low in energy beside many of its compounds, so a heat that is counted from it may be some tenths of an eV too high, above all where the solute loses its moment.", "With the Co on Fe3, relaxing moves the nearest atoms: 5 Si by 0.01 Å outwards; 6 Fe by under 0.01 Å on average. The Co stays on the site, and as nearest neighbours has 5 Si at 2.36 to 2.42 Å and 9 Fe at 2.42 to 2.82 Å. By the cell's stress and the host's bulk modulus, each atom of Co would swell the crystal by 0.4 Å³, or 3% of a mean atom's volume. The Co has a moment of 0.95 μB. A real solute's may fluctuate or be screened, which this calculation can't show, and its size and heat depend on it. The cell has a net moment of 0.23 μB, along the solute's.", "On Fe2 the Co would change the volume by +0.7 Å³, has next to no moment, and has 8 Fe at 2.42 to 2.71 Å and 6 Si at 2.43 Å. On Fe1 it would change the volume by +0.6 Å³, has a moment of 2.20 μB, and has 8 Fe at 2.40 Å and 6 Si at 2.74 Å. On Si it would change the volume by +4.5 Å³, has a moment of 2.15 μB, and has 11 Fe at 2.37 to 2.75 Å and 3 Si at 2.81 Å.", "No site between the atoms was calculated. Each cell was relaxed again after the Co had been pushed 0.3 Å off its place, so that no symmetry could hold it. That gained no more than 0.02 eV. A lower form may still have been missed. Zero-point motion and the entropy of vibrations are left out."]}, "run_times": {"this_property": ["Choice of a supercell: 2 s on 16 vCPUs (AMD EPYC).", "r²SCAN single point (12 atoms, 1,260 k-points, spin-polarised): 83 s on 16 vCPUs (AMD EPYC).", "r²SCAN single point, 10 runs (spin-polarised): from 97 s (12 atoms, 1,260 k-points) to 10 min (84 atoms, 180 k-points) on 16 vCPUs (AMD EPYC), summing to 40 min.", "r²SCAN single point, 3 runs (84 atoms, 180 k-points, spin-polarised): 9.5 to 20 min each on 32 vCPUs (Intel Xeon), summing to 42 min.", "r²SCAN relaxation in a fixed cell, 12 runs (84 atoms, 3×3×3 k-mesh, spin-polarised): from 2.1 min (3 steps) to 7.5 min (5 steps) on 16 vCPUs (AMD EPYC), summing to 59 min.", "r²SCAN single point, with its SCF unconverged (84 atoms, 3×3×3 k-mesh, spin-polarised): 56 min on 16 vCPUs (AMD EPYC).", "r²SCAN single point (84 atoms, 3×3×3 k-mesh, spin-polarised): 48 min on 32 vCPUs (Intel Xeon).", "Together these used 90 vCPU-hours.", "Its runs, timed or not, include those on the perfect crystal, but not any shared ones behind its elements' energies and its competing phases."]}}